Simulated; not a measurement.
{"formula": "PtBe12", "space_group": "I4/mmm", "property": "orbital make-up of the electronic states", "method": {"name": "r²SCAN, with Löwdin's projections of the states", "program": "our DFT code", "known_error": "In our tests on 61 crystals, our DFT code and VASP agreed within 0.05 eV on a centre and 1 point on a share nine times in ten, but another choice of orbitals often changes a share by 10 to 60% of itself, and typically moves a centre by 0.1 eV, or by 0.3 for an early metal's d and 0.7 for a metal's p."}, "notes": ["Our DFT code projects the states on free atoms' orbitals, made orthogonal by Löwdin's method, and our own script averages over energy, so counts and shares are approximate.", "A shell's centre is the mean energy of the middle 80% of its filled states, over all its element's atoms, and its marks are the means around their 10% and 90% points. Its count includes its share of the bonds, so a formally empty shell has one too.", "Energies are from the Fermi level, and states are counted down to −12 eV. A shell may have gaps between its marks, so its centre is a mean and needn't be a level. Weight in a distant band can pull a mark far out, and the centre too.", "Densities of states are of both spins, and are converged to about 5%, except beside narrow peaks and in dips. Those at the Fermi level are averaged over about 0.1 eV, so beside a steep edge they take in its tail.", "These states are calculated without spin–orbit coupling, which would split Pt 5d."], "caution": "Some of these results are doubtful; see the notes after them.", "structure": {"cell": {"a": 7.23, "c": 4.178}, "sites": [["Pt", "2a", 0, 0, 0], ["Be", "8f", 0.25, 0.25, 0.25], ["Be", "8i", 0.3489, 0, 0], ["Be", "8j", 0.2759, 0.5, 0]], "relaxed_in": "r²SCAN", "starting_structure": "a calculated one from the Materials Project"}, "values": {"filled_shells": {"Pt 5d": {"electrons_per_atom": 8.7, "centre_eV": -5.08, "lower_mark_eV": -7.0, "upper_mark_eV": -2.7}}, "states_at_the_fermi_level_per_eV_per_atom": 0.13, "mean_states_per_eV_per_atom_in_ranges_from_the_fermi_level": {"−1.5 to 0 eV": 0.12, "−0.3 to 0 eV": 0.13, "0 to 0.3 eV": 0.13, "0 to 1.5 eV": 0.22}, "shares_at_the_fermi_level_percent": {"Pt 5d": 11, "the rest": 89}, "states_at_the_fermi_level_per_eV_per_atom_of_its_element": {"Pt 5d": 0.18}}, "ground_state": {"method": "r²SCAN", "program": "our DFT code", "energy_above_hull_meV_per_atom": 130, "magnetic_order": "none"}, "notes_on_the_results": {"notes": ["Within 1.5 eV of the Fermi level the density of states, per eV and atom and averaged over about 0.1 eV, is highest (0.28) at +1.10 eV. Within 1.5 eV of the Fermi level it is lowest (0.081) at the lower end of that range.", "The rest of the states lies in shells that aren't named, such as most elements' outer s, or in no orbital, as between the atoms. At the Fermi level it is so large that the named shells are a poor description. Most metals' empty p shells aren't projected on, so their neighbours' counts and shares take in part of that weight."]}, "run_times": {"this_property": ["Our DFT code, r²SCAN single point with density of states (13 atoms, 10×10×10 k-mesh, 18×18×18 k-mesh for the density of states): 12 s on 16 vCPUs (AMD EPYC)."]}}